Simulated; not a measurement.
{"material": "Mg on GaP(001)", "family": "semiconductors under one contact", "design": {"semiconductor": "GaP", "face": "(001)", "contact": "Mg"}, "name": "Mg on GaP(001)", "semiconductor": "GaP", "semiconductor_face": "(001)", "contact": "Mg", "contact_structure": "hcp", "contact_space_group": "P6_3/mmc", "spin": "none, so any magnetic order is left out", "terminating_element": null, "segregated_element": null, "method": "Periodic cells of alternating semiconductor and contact, each with two interfaces and its own orientation of the contact, which takes the strain. The learned potential PET-MAD chose each cell's endings and arrangement. Our DFT code then relaxed all but the semiconductor's middle in r²SCAN (PAW, 480 eV). A barrier joins r²SCAN's Fermi level to the bulk's HSE06 band edges through the electrostatic potential in that middle, with spin–orbit coupling in the valence edge. It and the interface energy are means of the cell's two interfaces. The interface energy is against the bulk semiconductor and the strained contact, whose strain energy is the learned potential's, at the chemical potentials given, which are in the middle of any range that is left free, and against the pure element for any added atoms. That with no reservoir has each cell at the potentials that favour it least, of those that the two crystals allow. A relaxation has settled once its forces are under 0.12 eV/Å and the next step promises under 0.03 eV, or once they are under 0.35 eV/Å and two steps have gained under 0.03 eV.", "check_against_measurements": {"summary": "The calculated electron barriers were compared with 84 published values, for cleanly laid metals and a few silicides on 16 semiconductors, and their difference between two semiconductors under one contact was 0.42 eV off (root mean square), or 0.38 eV without two partly finished cases. Diamond, SiC, GaN and ZnO were then set aside, as their barriers had been 0.6 to 1.2 eV off in separate checks of changing the contact, and on the other eleven it was 0.30 eV off, against 0.58 eV for predicting none, with barriers that were 0.16 eV too low on average, and nearly 0.4 eV on ZnS, ZnTe and CdTe. The difference between two contacts on one III–V crystal was worse than predicting none, and so was that between two nitrides or other such compounds on Si or Ge. On Ge, counting a later comparison, six of the seven contacts that were calculated under 0.35 eV measure 0.49 to 0.60. The ordered alloys, InAs, GaSb, AlSb, AlP, BP, BAs, BeTe, CdSe, the polar faces of CdS, compound contacts on any of these but Si and Ge, hole barriers, interface energies and the effect of changing the face are unchecked.", "properties": {"electron barrier": {"bar": "missed, with an error in a change of 0.42 eV, against a bar of 0.40 and 1.50 for predicting no change, once two partly finished cases are counted", "least_change_taken_as_resolved": "0.45 eV"}}, "failed": {"a barrier's change between two contacts on one III–V crystal": "an error in a change of 0.22 eV, against a bar of 0.40 and 0.17 for predicting no change", "a barrier's change between two nitrides or other such compounds on Si or Ge": "an error in a change of 0.36 eV, against a bar of 0.40 and 0.26 for predicting no change"}}, "notes": ["every interface is clean and at 0 K; the search lets the outer 3 to 4 Å of each crystal mix, which for a reactive metal can take up most or all of the contact, as that may be only 11 Å thick", "the search is short and can miss the lowest arrangement, and the barriers have no image lowering or band bending", "the k-mesh is shifted to leave out the zone's centre, so states at a band's very edge aren't sampled; a negative barrier means that the Fermi level lies in the band, and its size is rough", "VASP supplied the band edges' small steps from the k-mesh to the true extrema, and the spin–orbit shift"], "caution": "Some of these results are doubtful; see the notes after them.", "electron_barrier_eV": 0.84, "hole_barrier_eV": 1.39, "hse06_band_gap_eV": 2.23, "interface_energy_J_per_m2": -0.0, "interface_energy_with_no_reservoir_J_per_m2": 0.46, "values_are": "means over the cells", "cells_without_a_result": 0, "barrier_standard_error_eV": 0.1, "barrier_standard_error_is": "from the 0.14 eV by which such a contact's cells usually scatter", "chemical_potentials_against_the_elements_eV": {"Ga": -0.53, "P": -0.53, "Mg": 0.0}, "cells": [{"contact_face": "(0001)", "contact_strains_percent": [2.8, -1.1], "area_angstrom2": 44.6, "formula": "Ga23Mg29P28", "electron_barrier_eV": 0.93, "hole_barrier_eV": 1.31, "interface_energy_J_per_m2": -0.07, "rough_electron_barriers_at_the_semiconductors_upper_and_lower_faces_from_the_field_in_its_middle_eV": [1.09, 0.76], "depth_of_the_deepest_atom_whose_bonding_differs_from_the_bulks_angstrom": 4.1, "k_mesh": [6, 4, 1], "largest_force_eV_per_angstrom": 0.042, "relaxation_settled": true, "thickest_mixed_layer_angstrom": 2.5, "contact_atoms": 29, "contact_atoms_over_3.6_angstrom_from_the_semiconductors": 17, "structure_from_the_learned_potential": {"lattice_angstrom": [[3.854, 3.854, 0.0], [-7.707, 3.854, 0.0], [5.804, 1.339, 38.331]], "species": ["Mg", "Mg", "Mg", "Mg", "Mg", "Mg", "Mg", "P", "P", "P", "Mg", "Mg", "Ga", "Ga", "Mg", "P", "P", "P", "Ga", "Ga", "Ga", "P", "P", "P", "Ga", "Ga", "Ga", "P", "P", "P", "Ga", "Ga", "Ga", "P", "P", "P", "Ga", "Ga", "Ga", "P", "P", "P", "Ga", "Ga", "Ga", "P", "P", "P", "Ga", "Ga", "Ga", "P", "P", "P", "Ga", "Ga", "Ga", "P", "P", "P", "Mg", "Mg", "Mg", "Mg", "P", "Mg", "Mg", "Mg", "Mg", "Mg", "Mg", "Mg", "Mg", "Mg", "Mg", "Mg", "Mg", "Mg", "Mg", "Mg"], "cartesian_positions_angstrom": [[-0.837, 3.016, -14.546], [-6.163, 4.574, -14.67], [-3.873, 2.249, -14.476], [-3.091, 5.357, -14.483], [-1.576, -0.086, -14.632], [-2.62, 3.564, -11.766], [-7.521, 3.821, -12.056], [-3.674, 5.69, -10.59], [-0.416, 2.023, -10.79], [-3.834, 1.793, -10.24], [0.68, 3.981, -11.982], [-3.914, 3.883, -9.047], [-1.96, 5.771, -8.928], [-1.854, 1.83, -8.896], [1.684, 2.054, -9.3], [1.957, 3.812, -7.534], [-1.908, 3.829, -7.494], [-5.843, 3.871, -7.548], [-3.892, 3.847, -6.092], [-0.048, -0.004, -6.124], [0.076, 3.87, -6.134], [-3.854, 5.781, -4.769], [0.0, 1.927, -4.769], [-3.854, 1.927, -4.769], [-1.927, 1.927, -3.406], [-1.927, 5.781, -3.406], [1.927, 1.927, -3.406], [-1.927, 3.854, -2.044], [-5.781, 3.854, -2.044], [1.927, 3.854, -2.044], [0.0, 0.0, -0.681], [0.0, 3.854, -0.681], [-3.854, 3.854, -0.681], [0.0, 1.927, 0.681], [-3.854, 1.927, 0.681], [-3.854, 5.781, 0.681], [-1.927, 5.781, 2.044], [1.927, 1.927, 2.044], [-1.927, 1.927, 2.044], [-5.781, 3.854, 3.406], [1.927, 3.854, 3.406], [-1.927, 3.854, 3.406], [0.0, 3.854, 4.769], [-3.854, 3.854, 4.769], [0.0, 0.0, 4.769], [-3.85, 1.92, 6.128], [-3.859, 5.786, 6.127], [-0.0, 1.926, 6.144], [-1.928, 5.782, 7.471], [1.932, 1.944, 7.504], [-1.932, 1.908, 7.504], [-5.702, 3.85, 8.834], [-2.004, 3.857, 8.831], [1.92, 3.851, 8.906], [-7.566, 3.851, 10.175], [-0.149, 3.86, 10.188], [-3.85, 3.853, 10.321], [-0.012, 1.924, 11.654], [-3.886, 5.811, 11.666], [0.042, 5.755, 11.683], [1.926, 3.861, 11.919], [-1.924, 5.833, 13.239], [-5.79, 5.235, 13.312], [-1.921, 2.478, 13.376], [1.939, 3.791, 14.462], [-3.82, 6.847, 15.84], [-4.739, 3.697, 15.832], [-1.735, 4.488, 15.973], [0.626, 2.29, 16.07], [-2.514, 1.55, 16.252], [-3.499, 5.135, 18.496], [-0.428, 5.923, 18.584], [1.972, 3.59, 18.694], [-6.551, 4.361, 18.538], [-1.109, 2.844, 18.624], [-4.812, 3.829, 21.134], [-1.722, 4.573, 21.135], [0.602, 2.28, 21.218], [-4.011, 6.896, 21.188], [-2.468, 1.498, 21.198]]}, "structure_relaxed_in_r2scan": {"lattice_angstrom": [[3.854, 3.854, 0.0], [-7.707, 3.854, 0.0], [5.847, 1.375, 38.276]], "species": ["Mg", "Mg", "Mg", "Mg", "Mg", "Mg", "Mg", "P", "P", "P", "Mg", "Mg", "Ga", "Ga", "Mg", "P", "P", "P", "Ga", "Ga", "Ga", "P", "P", "P", "Ga", "Ga", "Ga", "P", "P", "P", "Ga", "Ga", "Ga", "P", "P", "P", "Ga", "Ga", "Ga", "P", "P", "P", "Ga", "Ga", "Ga", "P", "P", "P", "Ga", "Ga", "Ga", "P", "P", "P", "Ga", "Ga", "Ga", "P", "P", "P", "Mg", "Mg", "Mg", "Mg", "P", "Mg", "Mg", "Mg", "Mg", "Mg", "Mg", "Mg", "Mg", "Mg", "Mg", "Mg", "Mg", "Mg", "Mg", "Mg"], "cartesian_positions_angstrom": [[-0.872, 2.992, -14.55], [-6.175, 4.554, -14.645], [-3.926, 2.233, -14.482], [-3.128, 5.32, -14.459], [-1.619, -0.1, -14.627], [-2.615, 3.545, -11.79], [-7.576, 3.85, -12.078], [-3.653, 5.699, -10.599], [-0.39, 2.037, -10.731], [-3.808, 1.785, -10.226], [0.658, 3.965, -12.013], [-3.902, 3.888, -9.071], [-1.944, 5.777, -8.947], [-1.847, 1.842, -8.892], [1.717, 2.068, -9.312], [1.959, 3.818, -7.526], [-1.904, 3.838, -7.491], [-5.833, 3.88, -7.548], [-3.887, 3.847, -6.112], [-0.04, -0.006, -6.133], [0.075, 3.868, -6.14], [-3.854, 5.781, -4.769], [0.0, 1.927, -4.769], [-3.854, 1.927, -4.769], [-1.927, 1.927, -3.406], [-1.927, 5.781, -3.406], [1.927, 1.927, -3.406], [-1.927, 3.854, -2.044], [-5.781, 3.854, -2.044], [1.927, 3.854, -2.044], [0.0, 0.0, -0.681], [0.0, 3.854, -0.681], [-3.854, 3.854, -0.681], [0.0, 1.927, 0.681], [-3.854, 1.927, 0.681], [-3.854, 5.781, 0.681], [-1.927, 5.781, 2.044], [1.927, 1.927, 2.044], [-1.927, 1.927, 2.044], [-5.781, 3.854, 3.406], [1.927, 3.854, 3.406], [-1.927, 3.854, 3.406], [0.0, 3.854, 4.769], [-3.854, 3.854, 4.769], [0.0, 0.0, 4.769], [-3.847, 1.921, 6.123], [-3.857, 5.787, 6.124], [0.001, 1.926, 6.14], [-1.925, 5.782, 7.477], [1.934, 1.943, 7.511], [-1.932, 1.909, 7.512], [-5.701, 3.848, 8.831], [-1.997, 3.859, 8.828], [1.924, 3.852, 8.9], [-7.568, 3.855, 10.184], [-0.144, 3.856, 10.2], [-3.844, 3.852, 10.328], [-0.004, 1.921, 11.654], [-3.881, 5.812, 11.657], [0.053, 5.755, 11.677], [1.931, 3.859, 11.94], [-1.918, 5.834, 13.247], [-5.779, 5.232, 13.337], [-1.904, 2.466, 13.411], [1.942, 3.772, 14.471], [-3.83, 6.847, 15.868], [-4.747, 3.704, 15.853], [-1.717, 4.488, 15.974], [0.599, 2.307, 16.078], [-2.509, 1.543, 16.255], [-3.507, 5.141, 18.508], [-0.428, 5.915, 18.59], [1.955, 3.574, 18.685], [-6.572, 4.368, 18.537], [-1.115, 2.842, 18.624], [-4.821, 3.84, 21.101], [-1.728, 4.589, 21.088], [0.588, 2.298, 21.168], [-4.032, 6.913, 21.147], [-2.476, 1.511, 21.144]]}}, {"contact_face": "(0001)", "contact_strains_percent": [-1.1, -4.8], "area_angstrom2": 74.3, "formula": "Ga39Mg49P47", "electron_barrier_eV": 0.75, "hole_barrier_eV": 1.48, "interface_energy_J_per_m2": 0.06, "depth_of_the_deepest_atom_whose_bonding_differs_from_the_bulks_angstrom": 3.9, "k_mesh": [6, 2, 1], "largest_force_eV_per_angstrom": 0.065, "relaxation_settled": true, "thickest_mixed_layer_angstrom": 2.4, "contact_atoms": 49, "contact_atoms_over_3.6_angstrom_from_the_semiconductors": 24, "structure_from_the_learned_potential": {"lattice_angstrom": [[3.854, 3.854, 0.0], [-11.561, 7.707, 0.0], [0.751, 3.327, 38.106]], "species": ["Mg", "Mg", "Mg", "Mg", "Mg", "Mg", "Mg", "Mg", "Mg", "P", "P", "Mg", "Mg", "Mg", "P", "P", "Mg", "P", "Mg", "Mg", "Ga", "Ga", "Ga", "Ga", "P", "P", "P", "P", "P", "Ga", "Ga", "Ga", "Ga", "Ga", "P", "P", "P", "P", "P", "Ga", "Ga", "Ga", "Ga", "Ga", "P", "P", "P", "P", "P", "Ga", "Ga", "Ga", "Ga", "Ga", "P", "P", "P", "P", "P", "Ga", "Ga", "Ga", "Ga", "Ga", "P", "P", "P", "P", "P", "Ga", "Ga", "Ga", "Ga", "Ga", "P", "P", "P", "P", "P", "Ga", "Ga", "Ga", "Ga", "Ga", "P", "P", "P", "P", "P", "Ga", "Ga", "Ga", "Ga", "Ga", "P", "P", "P", "P", "P", "Mg", "Mg", "Mg", "Mg", "Mg", "Mg", "Mg", "Mg", "Mg", "P", "P", "Mg", "Mg", "Mg", "Mg", "Mg", "Mg", "Mg", "Mg", "Mg", "Mg", "Mg", "Mg", "Mg", "Mg", "Mg", "Mg", "Mg", "Mg", "Mg", "Mg", "Mg", "Mg", "Mg", "Mg", "Mg"], "cartesian_positions_angstrom": [[-1.16, -0.232, -14.159], [-5.525, 4.085, -13.878], [-9.626, 8.387, -14.567], [-0.309, 2.602, -13.451], [-6.573, 9.292, -13.942], [-2.646, 4.99, -13.487], [-3.448, 1.85, -13.126], [-7.449, 6.412, -13.224], [-4.509, 7.327, -12.537], [-3.215, 5.852, -10.724], [-8.458, 5.624, -10.825], [-10.271, 7.573, -11.523], [1.876, 3.779, -11.153], [-1.529, 3.846, -10.972], [-7.953, 9.609, -10.33], [0.022, 1.87, -10.362], [-4.945, 3.975, -11.005], [0.257, 5.756, -10.278], [-3.814, 7.758, -9.195], [-6.785, 7.354, -10.17], [1.84, 1.941, -8.785], [-1.793, 1.872, -8.745], [-6.084, 9.801, -8.832], [-1.663, 5.769, -8.755], [-5.724, 3.957, -7.614], [-5.84, 7.718, -7.657], [-9.657, 7.761, -7.442], [-1.884, 3.831, -7.469], [1.927, 3.836, -7.416], [-7.71, 11.559, -6.076], [-3.821, 7.698, -6.162], [-7.687, 7.704, -6.129], [0.005, 3.861, -6.077], [-3.86, 3.862, -6.132], [0.0, 1.927, -4.769], [-7.708, 5.781, -4.769], [-7.708, 9.634, -4.769], [0.0, 5.781, -4.769], [-3.854, 5.781, -4.769], [-5.781, 9.634, -3.406], [-1.927, 5.781, -3.406], [-5.781, 5.781, -3.406], [1.927, 1.927, -3.406], [-1.927, 1.927, -3.406], [-9.634, 7.708, -2.044], [-1.927, 7.708, -2.044], [-5.781, 7.708, -2.044], [1.927, 3.854, -2.044], [-1.927, 3.854, -2.044], [-3.854, 7.708, -0.681], [0.0, 3.854, -0.681], [-3.854, 3.854, -0.681], [-7.708, 7.708, -0.681], [3.854, 3.854, -0.681], [-7.708, 5.781, 0.681], [0.0, 5.781, 0.681], [-3.854, 5.781, 0.681], [-7.708, 9.634, 0.681], [0.0, 1.927, 0.681], [-1.927, 5.781, 2.044], [-9.634, 9.634, 2.044], [-1.927, 1.927, 2.044], [-5.781, 5.781, 2.044], [-5.781, 9.634, 2.044], [-1.927, 7.708, 3.406], [1.927, 3.854, 3.406], [-1.927, 3.854, 3.406], [-5.781, 7.708, 3.406], [-9.634, 7.708, 3.406], [0.0, 3.854, 4.769], [-7.708, 7.708, 4.769], [3.854, 3.854, 4.769], [-3.854, 3.854, 4.769], [-3.854, 7.708, 4.769], [-0.023, 5.778, 6.147], [-7.687, 9.629, 6.131], [-0.014, 1.929, 6.128], [-3.859, 5.781, 6.15], [-7.688, 5.783, 6.143], [-9.631, 9.631, 7.438], [-1.943, 1.95, 7.478], [-5.757, 9.615, 7.482], [-1.946, 5.768, 7.521], [-5.773, 5.792, 7.522], [-9.627, 7.715, 8.819], [1.931, 3.839, 8.805], [-1.979, 3.832, 8.903], [-1.946, 7.709, 8.889], [-5.727, 7.729, 8.905], [0.017, 3.844, 10.152], [0.002, 0.041, 10.143], [-7.702, 7.765, 10.156], [-3.95, 3.813, 10.299], [-3.791, 7.708, 10.329], [-3.848, 5.757, 11.746], [0.03, 1.922, 11.691], [-0.012, 5.657, 11.711], [-7.754, 5.942, 11.692], [-7.819, 9.689, 11.733], [1.977, 4.077, 12.469], [-2.013, 3.721, 12.428], [-9.726, 7.755, 12.542], [-5.771, 8.398, 12.554], [-5.901, 5.434, 13.276], [-3.152, 6.19, 14.202], [-0.194, 5.282, 14.288], [0.15, 2.213, 14.32], [-8.148, 9.64, 14.394], [-4.865, 3.755, 14.846], [-5.364, 7.509, 14.847], [-2.342, 3.508, 15.863], [-10.038, 7.606, 15.831], [-7.148, 7.865, 16.684], [2.134, 4.195, 15.734], [-4.915, 5.573, 16.688], [-4.247, 8.783, 16.746], [-1.743, 6.352, 16.943], [-2.744, 1.409, 18.332], [0.266, 2.245, 17.592], [-4.599, 3.553, 19.549], [-1.697, 4.253, 19.067], [-6.732, 5.835, 19.192], [-3.73, 6.691, 19.267], [-9.225, 7.79, 18.893], [-6.146, 8.757, 19.466], [-8.201, 10.64, 18.14], [0.371, 4.436, 21.307], [-0.516, 1.429, 20.634], [-1.911, 6.376, 22.186], [-2.665, 3.435, 21.927], [-4.05, 8.639, 21.725], [-4.931, 5.585, 21.853], [-10.141, 6.925, 21.793], [-7.17, 7.77, 22.394], [-9.103, 9.876, 21.08]]}, "structure_relaxed_in_r2scan": {"lattice_angstrom": [[3.854, 3.854, 0.0], [-11.561, 7.707, 0.0], [0.818, 3.307, 38.091]], "species": ["Mg", "Mg", "Mg", "Mg", "Mg", "Mg", "Mg", "Mg", "Mg", "P", "P", "Mg", "Mg", "Mg", "P", "P", "Mg", "P", "Mg", "Mg", "Ga", "Ga", "Ga", "Ga", "P", "P", "P", "P", "P", "Ga", "Ga", "Ga", "Ga", "Ga", "P", "P", "P", "P", "P", "Ga", "Ga", "Ga", "Ga", "Ga", "P", "P", "P", "P", "P", "Ga", "Ga", "Ga", "Ga", "Ga", "P", "P", "P", "P", "P", "Ga", "Ga", "Ga", "Ga", "Ga", "P", "P", "P", "P", "P", "Ga", "Ga", "Ga", "Ga", "Ga", "P", "P", "P", "P", "P", "Ga", "Ga", "Ga", "Ga", "Ga", "P", "P", "P", "P", "P", "Ga", "Ga", "Ga", "Ga", "Ga", "P", "P", "P", "P", "P", "Mg", "Mg", "Mg", "Mg", "Mg", "Mg", "Mg", "Mg", "Mg", "P", "P", "Mg", "Mg", "Mg", "Mg", "Mg", "Mg", "Mg", "Mg", "Mg", "Mg", "Mg", "Mg", "Mg", "Mg", "Mg", "Mg", "Mg", "Mg", "Mg", "Mg", "Mg", "Mg", "Mg", "Mg", "Mg"], "cartesian_positions_angstrom": [[-1.228, -0.275, -14.182], [-5.53, 4.033, -13.914], [-9.661, 8.354, -14.577], [-0.371, 2.561, -13.458], [-6.599, 9.249, -13.949], [-2.646, 4.964, -13.492], [-3.484, 1.829, -13.13], [-7.412, 6.387, -13.243], [-4.489, 7.329, -12.54], [-3.289, 5.804, -10.658], [-8.391, 5.652, -10.788], [-10.27, 7.571, -11.555], [1.873, 3.772, -11.197], [-1.527, 3.852, -11.0], [-7.939, 9.632, -10.305], [0.035, 1.872, -10.343], [-4.974, 3.927, -11.105], [0.24, 5.747, -10.271], [-3.791, 7.771, -9.198], [-6.701, 7.403, -10.29], [1.839, 1.96, -8.8], [-1.793, 1.879, -8.777], [-6.05, 9.82, -8.854], [-1.687, 5.756, -8.775], [-5.736, 3.932, -7.582], [-5.832, 7.738, -7.661], [-9.647, 7.781, -7.441], [-1.887, 3.821, -7.462], [1.932, 3.85, -7.42], [-7.704, 11.558, -6.094], [-3.836, 7.7, -6.18], [-7.671, 7.704, -6.155], [0.006, 3.86, -6.094], [-3.862, 3.862, -6.148], [0.0, 1.927, -4.769], [-7.708, 5.781, -4.769], [-7.708, 9.634, -4.769], [0.0, 5.781, -4.769], [-3.854, 5.781, -4.769], [-5.781, 9.634, -3.406], [-1.927, 5.781, -3.406], [-5.781, 5.781, -3.406], [1.927, 1.927, -3.406], [-1.927, 1.927, -3.406], [-9.634, 7.708, -2.044], [-1.927, 7.708, -2.044], [-5.781, 7.708, -2.044], [1.927, 3.854, -2.044], [-1.927, 3.854, -2.044], [-3.854, 7.708, -0.681], [0.0, 3.854, -0.681], [-3.854, 3.854, -0.681], [-7.708, 7.708, -0.681], [3.854, 3.854, -0.681], [-7.708, 5.781, 0.681], [0.0, 5.781, 0.681], [-3.854, 5.781, 0.681], [-7.708, 9.634, 0.681], [0.0, 1.927, 0.681], [-1.927, 5.781, 2.044], [-9.634, 9.634, 2.044], [-1.927, 1.927, 2.044], [-5.781, 5.781, 2.044], [-5.781, 9.634, 2.044], [-1.927, 7.708, 3.406], [1.927, 3.854, 3.406], [-1.927, 3.854, 3.406], [-5.781, 7.708, 3.406], [-9.634, 7.708, 3.406], [0.0, 3.854, 4.769], [-7.708, 7.708, 4.769], [3.854, 3.854, 4.769], [-3.854, 3.854, 4.769], [-3.854, 7.708, 4.769], [-0.016, 5.779, 6.136], [-7.688, 9.63, 6.123], [-0.012, 1.928, 6.122], [-3.854, 5.781, 6.141], [-7.687, 5.781, 6.133], [-9.63, 9.628, 7.451], [-1.94, 1.942, 7.493], [-5.755, 9.612, 7.491], [-1.938, 5.767, 7.526], [-5.771, 5.787, 7.528], [-9.623, 7.71, 8.813], [1.935, 3.836, 8.809], [-1.965, 3.837, 8.891], [-1.936, 7.705, 8.882], [-5.726, 7.719, 8.894], [0.021, 3.834, 10.181], [0.009, 0.023, 10.168], [-7.7, 7.763, 10.175], [-3.927, 3.819, 10.307], [-3.794, 7.701, 10.337], [-3.843, 5.749, 11.74], [0.021, 1.913, 11.678], [-0.021, 5.67, 11.691], [-7.749, 5.914, 11.663], [-7.834, 9.674, 11.717], [1.983, 4.11, 12.529], [-2.023, 3.67, 12.499], [-9.738, 7.761, 12.586], [-5.783, 8.46, 12.589], [-5.904, 5.456, 13.286], [-3.154, 6.171, 14.211], [-0.209, 5.302, 14.269], [0.153, 2.224, 14.298], [-8.191, 9.654, 14.377], [-4.864, 3.767, 14.86], [-5.337, 7.514, 14.837], [-2.333, 3.488, 15.873], [-10.045, 7.588, 15.815], [-7.153, 7.865, 16.656], [2.119, 4.215, 15.731], [-4.927, 5.581, 16.702], [-4.26, 8.782, 16.768], [-1.732, 6.347, 16.951], [-2.726, 1.39, 18.366], [0.295, 2.24, 17.612], [-4.598, 3.542, 19.54], [-1.704, 4.24, 19.068], [-6.747, 5.86, 19.216], [-3.73, 6.704, 19.253], [-9.21, 7.779, 18.854], [-6.168, 8.77, 19.458], [-8.181, 10.65, 18.139], [0.353, 4.463, 21.329], [-0.526, 1.448, 20.62], [-1.974, 6.38, 22.143], [-2.697, 3.451, 21.928], [-4.088, 8.644, 21.718], [-4.966, 5.573, 21.815], [-10.141, 6.951, 21.725], [-7.164, 7.768, 22.335], [-9.113, 9.884, 21.005]]}}], "notes_on_the_results": {"notes": ["in cells 1 and 2 the two interfaces together are rich in the semiconductor's anions, as the search could choose among a face's endings and add atoms; a real contact with fewer to draw on could have another barrier", "in all of its cells the two crystals have mixed, so the interface isn't abrupt: the barrier there is that of the mixed layer found, and not of the contact's own crystal and face, and the interface energy includes the heat of that reaction, as far as this thin cell and short search let it go", "the search could add or remove atoms at the chemical potentials given, as if from a reservoir, and the interface energy includes what that gained; had the two crystals been their only source, with pure elements left over, the same cells would give 0.46 J/m², or less if those elements reacted in turn"]}, "run_times": ["structure search with the learned potential PET-MAD, 2 runs (80 to 135 atoms): 395 to 635 s each on 16 vCPUs (AMD EPYC).", "r²SCAN relaxation in our DFT code, 2 runs (80 to 135 atoms): 155 to 200 s each on 16 vCPUs (AMD EPYC, Intel Xeon).", "r²SCAN single point in our DFT code (80 atoms): 203 s on 16 vCPUs (AMD EPYC).", "r²SCAN single point in our DFT code (135 atoms): 121 s on 16 vCPUs (AMD EPYC)."]}